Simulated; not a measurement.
{"material": "A free film of monoclinic (P2₁/c) HfO2 with (001) faces, 6 layers of cations thick, at its crystal's own lattice, with 1 × (HF taken up) on each face of the cell", "series": ["A free film of monoclinic (P2₁/c) HfO2 with (001) faces, 6 layers of cations thick, at its crystal's own lattice, with both faces ended alike. What changes is the ending.", "A free film of a compound in the phase monoclinic (P2₁/c) with (001) faces, 6 layers of cations thick, at its crystal's own lattice, with 1 × (HF taken up) on each face of the cell. What changes is the compound.", "A free film of monoclinic (P2₁/c) HfO2 with (001) faces, 6 layers of cations thick, at its crystal's own lattice, with n × (HF taken up) on each face of the cell. What changes is the number n.", "A free film of HfO2 with faces that come from the fluorite cube's {100}, 6 layers of cations thick, at its crystal's own lattice, with 1 × (HF taken up) on each face of the cell. What changes is the phase and its face."], "method": "Plane-wave PAW DFT in VASP 6.6.1, with static nuclei and a 600 eV cutoff, on a neutral periodic film of Hf12O24F2H2 with 14 Å of vacuum and a dipole correction. It was cut from the crystal's r²SCAN+rVV10 structure (indexed on a cell of 5.087, 5.183 and 5.249 Å at 90.0°, 99.3° and 90.0°), with a face of 5.087 × 5.183 Å at 90.0°. Energies are on a 2×2 k-mesh that is shifted off Γ. Levels are on a 2×2 one with Γ, which can miss a band's edge, and so are HSE06's energies, as differences from r²SCAN+rVV10's. One-shot HSE06 is HSE06's energy and levels on r²SCAN+rVV10's orbitals, without self-consistency. There is no vibrational energy, substrate or electrode. The learned potential PET-MAD, with an electrostatic term of ours, relaxed 580 arrangements of a face on 2 cuts of the crystal, with the inside held, and then 59 whole films. With its steps, r²SCAN+rVV10 relaxed 4 structures, and this is the lowest that keeps the phase. The others ended +0.02, +0.04 and +0.10 eV from it. No larger cell was searched, and no other phase unless the film fell into it. Every atom was free, with no symmetry. The other functionals' values are single points on that structure and on its crystal's. By our own marks, a film keeps its phase if at most a twentieth of its middle layers' bonds break, as few are new, and as vectors they lie within 0.42 Å of the crystal's on average. A bond that moves by over 1.2 Å counts as broken.", "known_errors": ["We have no measured energy for this sort of ending.", "The crystals' ionisation energies in HSE06, one-shot or self-consistent, against 9 from photoemission on oxides and GaN: 7% off on average (our mark is 10%), and 3 are too large in size; the changes between them are 71% off (mark 50%), and 24 of 27 go the right way. This missed our marks.", "A search with twice the effort, from another seed, found a lower form, by over 0.02 J/m², in 3 of 34 films with an ending or moved ions that keep their phase. The largest gain was 0.09 J/m², or 8% of their mean surface energy.", "The records give the forms so found, but a film with no such start may have missed as much.", "With hydrogen on the faces, the levels depend on which of several nearly tied arrangements is lowest. In 33 of our first 94 watered films with several forms, those within 0.1 eV of each other differed by over 0.5 eV in the vacuum's step, and by up to 1.9 eV, or 30% of an ionisation energy.", "In PBEsol, Quantum ESPRESSO's energies for each area differ from VASP's by 1.1% on average, in 82 of our bare films.", "On average over the 348 of our bare HfO2 films that had both, one-shot HSE06 differs from self-consistent HSE06 by 0.3% in the energy for each area, +0.05 eV (+0.6%) in the ionisation energy and +0.13 eV (+2.5%) in the gap.", "Another code, our DFT code, with its own PAW files, puts the polar, antipolar and tetragonal crystals' r²SCAN+rVV10 energies over the monoclinic's within 2.1 meV per cation of VASP's, and within 3.5%."], "thickness_at_the_crystal's_density_nm": 1.55, "r²SCAN+rVV10_phase": "Of the 42 bonds that its middle has as cut, it has broken 0, and it has made 0 new. As vectors they lie 0.04 Å from the crystal's. The coordination there is 6.7. So it keeps its phase.", "energies": {"about": "The film's energy over that of its crystal and the gases, for the area of its two faces, so it's their mean. The cell takes up 2 HF, as free molecules at 0 K.", "surface_energy_J_per_m2": {"r²SCAN+rVV10": 0.355, "r²SCAN": 0.181, "PBEsol": 0.184, "LDA": 0.185, "one-shot HSE06": 0.178, "HSE06": 0.175, "spread_as_percent_of_the_main_value": 51}, "the_compound's_usual_phase": "monoclinic (P2₁/c)", "the_film's_energy_over_that_phase's_crystal_and_the_gases_meV_per_cation": {"r²SCAN+rVV10": 97.5, "r²SCAN": 49.7, "PBEsol": 50.5, "LDA": 50.8, "one-shot HSE06": 48.8, "HSE06": 47.9}, "coverage": "3.79 × (HF taken up) per nm²", "energy_of_the_change_from_the_bare_film_eV": {"for": "each (HF taken up)", "r²SCAN+rVV10": -2.761, "r²SCAN": -2.61, "PBEsol": -2.493, "LDA": -2.967, "one-shot HSE06": -2.367, "HSE06": -2.365, "methods_agree_on_the_sign": "yes"}}, "r²SCAN+rVV10_stress": {"about": "The film's stress beyond its crystal's, as the mean of its two faces. It's positive where a face would shrink, and x is along the cell's first axis.", "surface_stress_N_per_m": {"xx": 0.72, "yy": 2.23, "xy": 1.12}}, "levels_eV": {"the_top's_vacuum_over_the_bottom's": {"r²SCAN+rVV10": 0.0, "r²SCAN": 0.0, "PBEsol": 0.0, "LDA": 0.0, "HSE06": 0.0}, "about_the_edges": "Against the vacuum beside each face. The film's own edges are its last filled and first empty levels, wherever in the film they lie. The crystal's edges are those of the bulk, placed by the mean potential at the middle layers' cations, so they leave out surface states and confinement.", "the_film's_own_edges": {"r²SCAN+rVV10": {"top": {"ionisation_energy": 7.93, "electron_affinity": 3.22}, "bottom": {"ionisation_energy": 7.93, "electron_affinity": 3.22}, "gap": 4.71}, "one-shot HSE06": {"top": {"ionisation_energy": 8.68, "electron_affinity": 2.75}, "bottom": {"ionisation_energy": 8.68, "electron_affinity": 2.75}, "gap": 5.93}, "HSE06": {"top": {"ionisation_energy": 8.69, "electron_affinity": 2.86}, "bottom": {"ionisation_energy": 8.69, "electron_affinity": 2.86}, "gap": 5.83}}, "the_crystal's_edges": {"r²SCAN+rVV10": {"top": {"ionisation_energy": 7.87, "electron_affinity": 3.32}, "bottom": {"ionisation_energy": 7.87, "electron_affinity": 3.32}, "gap": 4.55}, "one-shot HSE06": {"top": {"ionisation_energy": 8.61, "electron_affinity": 2.85}, "bottom": {"ionisation_energy": 8.61, "electron_affinity": 2.85}, "gap": 5.76}, "HSE06": {"top": {"ionisation_energy": 8.62, "electron_affinity": 2.96}, "bottom": {"ionisation_energy": 8.62, "electron_affinity": 2.97}, "gap": 5.66}}, "change_in_the_crystal's_ionisation_energy_from_the_bare_film_as_the_faces'_mean": {"r²SCAN+rVV10": 0.09, "one-shot HSE06": 0.09, "HSE06": 0.12, "methods_agree_on_the_sign": "yes"}}, "r²SCAN+rVV10_structure": {"about": "Coordinations are Hoppe's effective ones, with their weighted bond lengths. An anion's charge is Bader's, with its hydrogens'. A face's anions are those down to 1.2 Å under its outer layer of cations.", "space_group_within_0.05_A": "P-1", "its_cut_leaves_two_like_faces": true, "the_crystal": {"coordination": 6.8, "bond_A": 2.125, "bader_charge_e": 2.65, "anions": ["4 O on 3 cations at 2.08 Å, -1.30 e", "4 O on 4 cations at 2.19 Å, -1.35 e"]}, "layers_of_cations_from_the_top": {"coordination": [6.2, 6.7, 6.7, 6.7, 6.7, 6.2], "bond_A": [2.101, 2.123, 2.125, 2.125, 2.123, 2.101], "bader_charge_e": [2.65, 2.65, 2.65, 2.65, 2.65, 2.65]}, "spacings_between_them_A": [2.614, 2.603, 2.605, 2.602, 2.614], "their_changes_from_the_crystal's_percent": [0.9, 0.5, 0.6, 0.5, 0.9], "each_face's_anions_and_any_foreign_ones_inside": {"top": ["1 F on 2 cations at 2.12 Å, -0.75 e", "1 O on 2 cations at 1.98 Å, -1.22 e", "1 O on 3 cations at 2.10 Å, -1.31 e", "1 OH on 2 cations at 2.16 Å, -0.68 e"], "bottom": ["1 F on 2 cations at 2.12 Å, -0.75 e", "1 O on 2 cations at 1.98 Å, -1.22 e", "1 O on 3 cations at 2.10 Å, -1.31 e", "1 OH on 2 cations at 2.16 Å, -0.68 e"]}, "cell_A": [[5.087, 0.0, 0.0], [0.0, 5.183, 0.0], [0.0, 0.0, 29.5]], "fractional_positions": {"F": "0.4058 0.2585 0.7631; 0.7582 0.7433 0.2369", "H": "0.0487 0.0263 0.7571; 0.1153 0.9751 0.2429", "O": "0.2970 0.7536 0.7562; 0.9271 0.1498 0.7429; 0.8139 0.6590 0.7072; 0.4590 0.2382 0.6794; 0.3660 0.7521 0.6706; 0.0077 0.3303 0.6512; 0.8992 0.8337 0.6164; 0.5472 0.2595 0.5919; 0.4488 0.7433 0.5839; 0.0924 0.1687 0.5611; 0.9850 0.6670 0.5276; 0.6310 0.2427 0.5039; 0.5329 0.7589 0.4961; 0.1790 0.3346 0.4724; 0.0716 0.8330 0.4389; 0.7151 0.2583 0.4161; 0.6168 0.7421 0.4081; 0.2648 0.1679 0.3836; 0.1562 0.6713 0.3489; 0.7980 0.2495 0.3294; 0.7049 0.7634 0.3206; 0.3500 0.3427 0.2928; 0.2369 0.8518 0.2571; 0.8668 0.2482 0.2438", "Hf": "0.5682 0.9547 0.7251; 0.1605 0.4680 0.7168; 0.6757 0.5375 0.6400; 0.2367 0.0440 0.6248; 0.7543 0.9580 0.5515; 0.3239 0.4599 0.5368; 0.8401 0.5418 0.4632; 0.4096 0.0436 0.4485; 0.9272 0.9577 0.3752; 0.4882 0.4642 0.3600; 0.0034 0.5337 0.2832; 0.5957 0.0470 0.2749"}}, "run_times": ["a crystal's r²SCAN+rVV10 relaxation in VASP, with steps from PET-MAD (12 atoms): 473 s on 16 vCPUs (AMD EPYC).", "a search of the faces with the learned potential PET-MAD, 6 runs (36 to 40 atoms): 107 to 230 s each on 16 vCPUs (AMD EPYC, Intel Xeon).", "a film's r²SCAN+rVV10 relaxation in VASP, with steps from PET-MAD, 5 runs (36 to 40 atoms): 607 to 1,071 s each on 16 vCPUs (AMD EPYC).", "relaxations with the learned potential PET-MAD, 3 runs (36 to 40 atoms): 16 to 31 s each on 8 vCPUs (AMD EPYC, Intel Xeon).", "a film's single points in VASP, in r²SCAN+rVV10, r²SCAN, PBEsol and the LDA, with Bader's charges by critic2, 2 runs (36 to 40 atoms): 558 to 559 s each on 16 vCPUs (AMD EPYC).", "a film's one-shot HSE06 single point in VASP, after one in r²SCAN+rVV10, 2 runs (36 to 40 atoms): 265 to 416 s each on 16 vCPUs (AMD EPYC).", "a film's HSE06 single point in VASP, after one in r²SCAN+rVV10, 2 runs (36 to 40 atoms): 1,629 to 2,362 s each on 32 vCPUs (Intel Xeon).", "a crystal's single points in VASP, in r²SCAN+rVV10, r²SCAN, PBEsol and the LDA, with Bader's charges by critic2 (12 atoms): 188 s on 8 vCPUs (AMD EPYC).", "a crystal's one-shot HSE06 single point in VASP, after one in r²SCAN+rVV10, 2 runs (12 atoms): 135 to 137 s each on 8 vCPUs (AMD EPYC).", "a crystal's HSE06 single point in VASP, after one in r²SCAN+rVV10 (12 atoms): 495 s on 16 vCPUs (AMD EPYC).", "a crystal's single points in VASP, in r²SCAN+rVV10, r²SCAN, PBEsol and the LDA, with Bader's charges by critic2 (12 atoms): 176 s on 16 vCPUs (AMD EPYC).", "a crystal's HSE06 single point in VASP, after one in r²SCAN+rVV10 (12 atoms): 583 s on 32 vCPUs (AMD EPYC).", "a film's r²SCAN+rVV10 single point in VASP, as a triplet (36 atoms): 934 s on 16 vCPUs (AMD EPYC).", "a molecule's r²SCAN+rVV10 relaxation in VASP, and its single points in the other functionals (2 atoms): 496 s on 16 vCPUs (AMD EPYC)."]}